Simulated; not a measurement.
{"formula": "La3Al", "space_group": "P6_3/mmc", "property": "pair of antisites", "of": {"defect": "Al and La on each other's sites", "charge": 0}, "method": {"name": "r²SCAN supercell, relaxed in a fixed cell", "program": "dft", "known_error": "It wasn't checked against measurement; in our tests larger cells changed it by up to 0.52 eV, and may change it by more where the two atoms aren't neighbours or leave their sites."}, "notes": ["Two nearby atoms of unlike elements, from among Al and La, were exchanged in a supercell of 48 atoms that repeats every 10.9 Å, and all atoms were relaxed in the fixed cell."], "caution": "The crystal's structure or ground state is in some doubt; see the notes after the results.", "structure": {"cell": {"a": 7.251, "c": 5.438}, "sites": [["La", "6h", 0.8175, 0.635, 0.25], ["Al", "2c", "1/3", "2/3", 0.25]], "relaxed_in": "r²SCAN", "starting_structure": "a calculated one from the Materials Project"}, "values": {"energy_to_exchange_two_nearby_atoms_eV": 1.14}, "ground_state": {"method": "r²SCAN", "program": "dft", "energy_above_hull_meV_per_atom": 0, "magnetic_order": "none"}, "notes_on_the_results": {"notes": ["The cheapest pair is Al–La (3.31 Å), whose exchange takes 1.14 eV.", "The mean distance to the atoms that were nearest to each site goes from 3.47 to 3.57 Å with La on Al's site (11 La and 1 Al, which end at 3.27 to 3.91 Å) and from 3.47 to 3.41 Å with Al on La's site (7 La and 3 Al, which end at 3.27 to 3.64 Å). Those atoms are each site's nearest before the swap, and needn't be so afterwards. The distances that shorten by 0.4 Å or more, to under 3.6 Å, are 2 Al–La from 3.97 to 3.47 Å.", "One La lies 6.3 Å away, about as far as the supercell reaches, yet its bond to one La, which is 4.8 Å from the defect, goes from 3.49 to 3.28 Å. So the distortion may be that of the defect and its copies together, and a lone one's may differ. A learned potential (PET-OMat) gave DFT its first guesses, and found no other low minimum by pushing the atoms around this pair, leaving aside any in which it goes back. Also relaxed: Al–La (3.63 Å), 0.21 eV higher. That comparison is only on the relaxation's coarser k-points.", "The remaining notes are on the crystal's structure and ground state.", "Learned potentials relaxed some other structures of this formula and put them higher, and DFT didn't calculate them, so one may still be lower."]}, "run_times": {"this_property": ["The learned potential PET-OMat, relaxations of a supercell with an antisite pair (48 atoms, 2 defect positions): 21 s on 16 vCPUs (Intel Xeon).", "r²SCAN relaxation in a fixed cell, 3 runs (48 atoms, 3×3×3 k-mesh): from 78 s (5 steps) to 7.2 min (8 steps) on 16 vCPUs, summing to 11 min.", "r²SCAN single point, 2 runs (8 atoms): 5 s (162 k-points) and 13 s (900 k-points) on 4 vCPUs (AMD EPYC).", "r²SCAN single point, 2 runs (48 atoms, 150 k-points): 7.3 to 8.3 min each on 16 vCPUs (Intel Xeon).", "Together these used 7.2 vCPU-hours.", "Its runs, timed or not, include those on the perfect crystal."]}}